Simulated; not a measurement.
{"formula": "V4Mo3Cr", "space_group": "P4/mmm", "property": "magnetic moments under pressure", "method": {"name": "r²SCAN, from cells of slightly less and more volume with the shape and atoms relaxed, at 0 K", "program": "dft", "known_error": "In our tests of r²SCAN on three strongly magnetic metals, the net moment's fall with pressure was within 12% of the measured one in two of them, but three times too small in YFe₂, and in 29 crystals whose d ln m/d ln V was 1 or more, another meta-GGA found no magnetic order in half, and typically differed by a factor of two in the rest."}, "notes": ["The remaining notes are on the crystal's structure and ground state.", "r²SCAN puts the magnetic metals Cr, Fe and Co too low in energy beside many of their compounds, so one that has been made can seem unstable, most of all where that element is among its competing phases.", "r²SCAN can give a metal moments that are too large, or that the real one lacks, and can choose the wrong order."], "caution": "The crystal's structure or ground state is in some doubt; see the notes after the results.", "values": {"log_moment_slope_with_log_volume": 7.24, "hydrostatic_bulk_modulus_GPa": 192}, "structure": {"cell": {"a": 3.03, "c": 12.145}, "sites": [["V", "2g", 0, 0, 0.1269], ["V", "2g", 0, 0, 0.3799], ["Mo", "1c", 0.5, 0.5, 0], ["Mo", "2h", 0.5, 0.5, 0.2535], ["Cr", "1d", 0.5, 0.5, 0.5]], "relaxed_in": "r²SCAN", "starting_structure": "a calculated one from the Alexandria database"}, "ground_state": {"method": "r²SCAN", "program": "dft", "energy_above_hull_meV_per_atom": 34, "magnetic_order": "ferrimagnetic", "kind_of_order_is_decided_in_this_method": false}, "notes_on_the_results": {"notes": ["With 2% less and more volume (steps of 0.02 in ln V), and the shape and atoms relaxed, in the same magnetic order, the pressure changes by +4.03 and −3.65 GPa, which is a bulk modulus of 192 GPa. Each 1% of volume changes a by 0.32% and c by 0.35%.", "The integral of the spin density's size, which is 0.54 μB per atom, changes by −14.88% when squeezed and by +14.10% when stretched, so d ln m/d ln V is 7.24. The net moment changes by −0.030 and +0.025 μB per formula unit.", "The remaining notes are on the crystal's structure and ground state.", "The magnetic order is undecided, since the lowest states are too close to rank with confidence."]}, "run_times": {"this_property": ["r²SCAN relaxation in a fixed cell, 5 runs (8 atoms, 768 k-points, spin-polarised): from 17 s (3 steps) to 33 s (4 steps) on 16 vCPUs (Intel Xeon), summing to 2.1 min."]}}